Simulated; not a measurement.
{"property": "hyperfine couplings of a paramagnetic defect, as ESR and ENDOR would see them", "host": "wurtzite AlN", "formula": "AlN", "defect": "Zr on a site of Al next to a vacancy of Al", "symbol": "Zr_Al–v_Al", "charge": 0, "spin_S": "1", "method": "Every coupling is calculated by DFT, and not measured, in the plane-wave PAW program VASP 6.6.1 (a patched build), with the tensors as in Szász, Hornos, Marsman and Gali (Phys. Rev. B 88, 075202). Each is under its method's name: the screened hybrid HSE06; DD-PBE0, an unscreened hybrid with a share of 1/ε∞ = 0.236 of exact exchange (with ε∞ from r²SCAN in our DFT code); the meta-GGA r²SCAN; or the GGA PBEsol. With less exact exchange a trapped carrier tends to spread further. The cell has 160 sites, on r²SCAN's lattice from our DFT code, with the Γ point alone, a cutoff of 400 eV and the PAW files Al_GW, N and Zr_sv_GW. The starting structure and the spin came from an earlier search over sites, shapes and spins, in r²SCAN and HSE06 in our DFT code. HSE06 relaxed it at that spin, aiming at forces under 0.05 eV/Å. Each method was then made self-consistent at that one structure and spin, from HSE06's orbitals. To show the one k-point's error, which is probably smaller in the hybrids, PBEsol was also run on a 2×2×2 Monkhorst–Pack mesh. The contact term includes VASP's perturbative term for the core's polarisation at N, which VASP finds with a GGA's potential in every method. It leaves out the frozen core's polarisation at Al and Zr. No zero-field splitting is given, since this method can't give one for spins on heavier atoms or on separate anions. The calculation is scalar-relativistic, with no spin–orbit coupling, and so has no g shift and no orbital term. It has no vibrations either. Nuclear spins, moments and abundances are from EasySpin's table, after Stone (IAEA INDC(NDS)-0658 and 0650).", "lab_check": "For nuclei other than transition-metal guests' own, the method passed its check against 73 measured couplings of 45 centres: HSE06's median error in a coupling's size was 7%, with 65 within 30%. DD-PBE0's was 7%, r²SCAN's 10% and PBEsol's 19%. HSE06's median error in 16 measured quadrupole couplings' sizes was 8%, and 58 of 71 centres had the point group of their source's model. Signs weren't checked, and many of the measured values were read from abstracts or from others' tables. Another 8 measured centres have no finished calculation.", "known_error": "In tests in HSE06 on a few centres, the largest coupling of the atom with the most spin changed by up to 7% in a cell twice as large (5 centres, in SiC, AlN, Si₃N₄ and HfO₂), by up to 3% with a higher cutoff and finer grids (9 centres), and by under 1% when relaxed further (10). In the first two of those tests, weaker couplings changed by up to 11% and 6%. All of those were at the Γ point. For five more centres in smaller cells of InGaZnO₄, In₂O₃ and ZnO, three of them at a mean-value point, the higher cutoff and finer grids changed none by over 4%. In narrower gaps the spin reaches further, and the errors are larger: for Se⁺ in Si, in PBEsol, 512 sites on a mesh changed the nearest Si's coupling by about 20%, and a weaker one by over a factor of two. Each PAW file was tested on a few small radicals or free ions, against all-electron X2C in PySCF in the same functional, with the coupling's operator by our own code. Each isotope below has VASP's error in a for the worst test with s-like spin, and for the worst with pure p or d spin, whose a comes from polarisation alone, where there was such a test. Those errors are percentages of the all-electron HSE06 value, and a positive one lies on the side away from zero. With p or d spin, much of r²SCAN's and PBEsol's difference from HSE06 in a is this error in the core's treatment, so b and the atoms' spins compare the functionals more fairly. The field gradients weren't tested in that way. Quadrupole couplings of B, Zn, Ga, Ge and In may be somewhat off. Searching 61 defects again, with three times the random moves, found a lower state at 7 of their 183 stable charges (4%).", "definitions": "Couplings are for H = S·A·I, with the state's whole spin S, and include the sign of the isotope's magnetic moment. The isotropic part a is the contact term. The axial part b is half of the dipolar principal value of largest size, so an axial tensor has a + 2b along its axis and a − b across it. At g = 2, 28.0 MHz splits a line by 1 mT. Vzz is the electric field gradient's principal value of largest size, and η is |Vxx − Vyy|/|Vzz|. In the methods other than HSE06, b and Vzz are from the principal values whose axes lie nearest to HSE06's. An atom's spin is the net spin, in electrons, of all the space that is nearer to it than to any other atom, so a vacancy's is shared among its neighbours. The parts by angular momentum are those within its PAW sphere, which misses much of a diffuse orbital and can take in some of a neighbour's. Places are in Å from the defect's middle. They and the axes are in the Cartesian frame of the primitive cell below. A small v is a vacancy.", "notes": ["The quadrupole coupling of Al may be somewhat too small, through its PAW file.", "A small a of Zr is rough, and wasn't used in finding the point group. The couplings were calculated with VASP's fine grid doubled. "], "structure_in_HSE06": {"in_words": "One Zr lies 0.39 Å from a 4-fold site of Al, with 5 N at 1.95 to 2.57 Å. A 4-fold site of Al is empty, 2.71 Å from the Zr.", "atoms_as_element_x_y_z_spin": ["Zr 0.73 0.43 1.06 0.00", "N -0.95 -0.55 0.97 0.04", "N 0.97 0.56 -1.50 0.03", "N 2.53 -0.55 0.78 0.00", "N 0.80 2.47 0.78 0.00", "N -2.51 0.60 -1.72 0.84", "N -0.74 -2.49 -1.72 0.84", "N 0.82 0.47 3.28 0.00"]}, "spin_on_all_atoms_by_element": {"HSE06": {"Al": 0.02, "N": 1.98, "Zr": 0.0}, "DD-PBE0": {"Al": 0.02, "N": 1.98, "Zr": 0.0}, "r²SCAN": {"Al": 0.01, "N": 1.99, "Zr": 0.01}, "PBEsol": {"Al": 0.04, "N": 1.95, "Zr": 0.01}, "PBEsol on the mesh": {"Al": 0.04, "N": 1.94, "Zr": 0.01}}, "isotopes": {"⁹¹Zr": {"I": "5/2", "γ/2π_MHz/T": -3.975, "Q_barn": -0.176, "natural_abundance_percent": 11.22, "tests_on_radicals": {"with pure d spin": {"all_electron_a_in_HSE06_MHz": 241, "VASP's_error_percent": {"HSE06": 16, "r²SCAN": 58}}, "with s-like spin": {"all_electron_a_in_HSE06_MHz": -255, "VASP's_error_percent": {"HSE06": -12, "r²SCAN": -9, "PBEsol": -10}}, "VASP's_error_in_b_in_HSE06_percent": 0}}, "¹⁴N": {"I": "1", "γ/2π_MHz/T": 3.078, "Q_barn": 0.02044, "natural_abundance_percent": 99.632, "tests_on_radicals": {"with s-like spin": {"all_electron_a_in_HSE06_MHz": 127, "VASP's_error_percent": {"HSE06": 2, "r²SCAN": 13, "PBEsol": 5}}, "with pure p spin": {"all_electron_a_in_HSE06_MHz": 26.2, "VASP's_error_percent": {"HSE06": 6, "r²SCAN": 67, "PBEsol": 22}}, "VASP's_error_in_b_in_HSE06_percent": 3}}, "²⁷Al": {"I": "5/2", "γ/2π_MHz/T": 11.103, "Q_barn": 0.1466, "natural_abundance_percent": 100.0, "tests_on_radicals": {"with s-like spin": {"all_electron_a_in_HSE06_MHz": 640, "VASP's_error_percent": {"HSE06": -1, "r²SCAN": -5, "PBEsol": 0}}, "with pure p spin": {"all_electron_a_in_HSE06_MHz": -118, "VASP's_error_percent": {"HSE06": 4, "r²SCAN": 11, "PBEsol": -4}}, "VASP's_error_in_b_in_HSE06_percent": 0}}}, "about_the_shells": "No symmetry was imposed on the runs. The approximate point group has those of the crystal's operations that keep the nearby atoms within 0.07 Å (0.2 Å in a flexible network, if its bonds match), and the main spins and their couplings within 15%, in HSE06 or on a mesh if one was run. Spins and tensors are averaged over it, since the supercell and its k-point often have less symmetry than the defect. Where they split like nuclei by more than that, the group found is too low. A shell is the nuclei of one element that lie about as far from the defect's middle and whose principal values match within about 5% of the largest, by symmetry or by chance. Its values are their mean, and its place, neighbours and axis are those of one of them. Only the defect's own atoms, those with the most spin and the most strongly coupled are given, and none that lies nearly as close to the defect's image in the next cell. The values are for one frozen structure, whose spin can be gathered on fewer atoms than ESR finds. A real centre that hops or tunnels between like distortions shows their average, and one on another of the host's sites may differ.", "approximate_point_group": "Cs", "shells": [{"nucleus": "⁹¹Zr", "count": 1, "role": "the defect's own", "place_Å": "0.73 0.43 1.06", "from_the_nearest_atom_with_the_most_spin_Å": 4.27, "neighbours": "5 N at 1.95 to 2.57 Å", "spin_on_each_atom": {"HSE06": 0.004, "DD-PBE0": 0.004, "r²SCAN": 0.006, "PBEsol": 0.011, "PBEsol on the mesh": 0.011}, "spin_in_its_sphere_in_HSE06": {"d": 0.002}, "isotropic_a_MHz": {"HSE06": 0.67, "DD-PBE0": 0.7, "r²SCAN": 0.61, "PBEsol": 1.18, "PBEsol on the mesh": 1.21}, "axial_b_MHz": {"HSE06": -0.24, "DD-PBE0": -0.25, "r²SCAN": -0.37, "PBEsol": -0.73, "PBEsol on the mesh": -0.78}, "principal_values_in_HSE06_MHz": [1.07, 0.75, 0.18], "axis_of_b_in_HSE06": "-0.36 -0.21 0.91", "quadrupole_coupling_eQVzz/h_MHz": {"HSE06": -37.9, "DD-PBE0": -38.0, "r²SCAN": -37.5, "PBEsol": -40.4, "PBEsol on the mesh": -40.3}, "η_in_HSE06": 0.97}, {"nucleus": "¹⁴N", "count": 2, "role": "the one with the most spin in HSE06", "place_Å": "-0.74 -2.49 -1.72", "neighbours": "3 Al at 1.87 to 1.89 Å", "spin_on_each_atom": {"HSE06": 0.844, "DD-PBE0": 0.841, "r²SCAN": 0.814, "PBEsol": 0.722, "PBEsol on the mesh": 0.725}, "spin_in_its_sphere_in_HSE06": {"s": 0.021, "p": 0.525}, "isotropic_a_MHz": {"HSE06": 14.3, "DD-PBE0": 14.0, "r²SCAN": 25.6, "PBEsol": 10.4, "PBEsol on the mesh": 10.5}, "core's_part_of_a_in_HSE06_MHz": -18.8, "axial_b_MHz": {"HSE06": 19.0, "DD-PBE0": 18.9, "r²SCAN": 18.6, "PBEsol": 16.1, "PBEsol on the mesh": 16.2}, "principal_values_in_HSE06_MHz": [52.3, -4.71, -4.58], "axis_of_b_in_HSE06": "0.01 0.94 0.33", "quadrupole_coupling_eQVzz/h_MHz": {"HSE06": 5.59, "DD-PBE0": 5.59, "r²SCAN": 5.4, "PBEsol": 4.7, "PBEsol on the mesh": 4.72}, "η_in_HSE06": 0.02}, {"nucleus": "²⁷Al", "count": 2, "place_Å": "-2.34 -3.15 -1.02", "from_the_nearest_atom_with_the_most_spin_Å": 1.87, "neighbours": "4 N at 1.87 to 1.89 Å", "spin_on_each_atom": {"HSE06": 0.0, "DD-PBE0": 0.0, "r²SCAN": -0.002, "PBEsol": 0.002, "PBEsol on the mesh": 0.001}, "spin_in_its_sphere_in_HSE06": {"s": -0.003, "p": -0.005, "d": 0.004}, "isotropic_a_MHz": {"HSE06": -14.9, "DD-PBE0": -14.8, "r²SCAN": -15.3, "PBEsol": -12.6, "PBEsol on the mesh": -12.5}, "axial_b_MHz": {"HSE06": 0.57, "DD-PBE0": 0.57, "r²SCAN": 0.44, "PBEsol": 0.48, "PBEsol on the mesh": 0.47}, "principal_values_in_HSE06_MHz": [-15.6, -15.3, -13.7], "axis_of_b_in_HSE06": "0.86 0.15 -0.50", "quadrupole_coupling_eQVzz/h_MHz": {"HSE06": 3.01, "DD-PBE0": 3.01, "r²SCAN": 2.84, "PBEsol": 2.91, "PBEsol on the mesh": 2.88}, "η_in_HSE06": 0.8}, {"nucleus": "²⁷Al", "count": 2, "place_Å": "0.88 -3.13 -1.03", "from_the_nearest_atom_with_the_most_spin_Å": 1.87, "neighbours": "4 N at 1.87 to 1.89 Å", "spin_on_each_atom": {"HSE06": 0.001, "DD-PBE0": 0.001, "r²SCAN": -0.002, "PBEsol": 0.002, "PBEsol on the mesh": 0.002}, "spin_in_its_sphere_in_HSE06": {"s": -0.003, "p": -0.005, "d": 0.004}, "isotropic_a_MHz": {"HSE06": -14.7, "DD-PBE0": -14.6, "r²SCAN": -15.1, "PBEsol": -12.4, "PBEsol on the mesh": -12.2}, "axial_b_MHz": {"HSE06": 0.61, "DD-PBE0": 0.61, "r²SCAN": 0.49, "PBEsol": 0.55, "PBEsol on the mesh": 0.54}, "principal_values_in_HSE06_MHz": [-15.4, -15.3, -13.5], "axis_of_b_in_HSE06": "0.89 -0.11 0.44", "quadrupole_coupling_eQVzz/h_MHz": {"HSE06": -3.06, "DD-PBE0": -3.06, "r²SCAN": -3.01, "PBEsol": -3.17, "PBEsol on the mesh": -3.1}, "η_in_HSE06": 0.91}, {"nucleus": "²⁷Al", "count": 2, "place_Å": "-0.73 -2.22 -3.59", "from_the_nearest_atom_with_the_most_spin_Å": 1.89, "neighbours": "4 N at 1.87 to 1.89 Å", "spin_on_each_atom": {"HSE06": 0.003, "DD-PBE0": 0.003, "r²SCAN": 0.001, "PBEsol": 0.004, "PBEsol on the mesh": 0.004}, "spin_in_its_sphere_in_HSE06": {"s": -0.003, "p": -0.005, "d": 0.005}, "isotropic_a_MHz": {"HSE06": -12.9, "DD-PBE0": -12.8, "r²SCAN": -13.3, "PBEsol": -10.9, "PBEsol on the mesh": -11.0}, "axial_b_MHz": {"HSE06": 0.65, "DD-PBE0": 0.65, "r²SCAN": 0.55, "PBEsol": 0.54, "PBEsol on the mesh": 0.56}, "principal_values_in_HSE06_MHz": [-13.7, -13.3, -11.6], "axis_of_b_in_HSE06": "-0.01 -0.51 0.86", "quadrupole_coupling_eQVzz/h_MHz": {"HSE06": 4.09, "DD-PBE0": 4.09, "r²SCAN": 3.79, "PBEsol": 3.53, "PBEsol on the mesh": 3.49}, "η_in_HSE06": 0.55}, {"nucleus": "¹⁴N", "count": 1, "place_Å": "-0.95 -0.55 0.97", "from_the_nearest_atom_with_the_most_spin_Å": 3.31, "neighbours": "2 Al at 1.81 Å and 1 Zr at 1.95 Å", "spin_on_each_atom": {"HSE06": 0.041, "DD-PBE0": 0.041, "r²SCAN": 0.053, "PBEsol": 0.072, "PBEsol on the mesh": 0.083}, "spin_in_its_sphere_in_HSE06": {"s": 0.002, "p": 0.028}, "isotropic_a_MHz": {"HSE06": 2.47, "DD-PBE0": 2.44, "r²SCAN": 3.21, "PBEsol": 2.06, "PBEsol on the mesh": 2.45}, "core's_part_of_a_in_HSE06_MHz": -1.01, "axial_b_MHz": {"HSE06": 0.96, "DD-PBE0": 0.96, "r²SCAN": 1.23, "PBEsol": 1.51, "PBEsol on the mesh": 1.76}, "principal_values_in_HSE06_MHz": [4.38, 1.69, 1.34], "axis_of_b_in_HSE06": "0.23 0.13 0.96", "quadrupole_coupling_eQVzz/h_MHz": {"HSE06": -1.3, "DD-PBE0": -1.3, "r²SCAN": -1.3, "PBEsol": -1.36, "PBEsol on the mesh": -1.42}, "η_in_HSE06": 0.35}, {"nucleus": "¹⁴N", "count": 2, "place_Å": "-2.30 -4.92 -1.66", "from_the_nearest_atom_with_the_most_spin_Å": 2.89, "neighbours": "4 Al at 1.89 to 1.90 Å", "spin_on_each_atom": {"HSE06": 0.037, "DD-PBE0": 0.037, "r²SCAN": 0.042, "PBEsol": 0.051, "PBEsol on the mesh": 0.049}, "spin_in_its_sphere_in_HSE06": {"s": 0.002, "p": 0.028}, "isotropic_a_MHz": {"HSE06": 2.08, "DD-PBE0": 2.05, "r²SCAN": 2.51, "PBEsol": 1.55, "PBEsol on the mesh": 1.61}, "core's_part_of_a_in_HSE06_MHz": -1.01, "axial_b_MHz": {"HSE06": 1.11, "DD-PBE0": 1.12, "r²SCAN": 1.25, "PBEsol": 1.4, "PBEsol on the mesh": 1.34}, "principal_values_in_HSE06_MHz": [4.3, 0.97, 0.96], "axis_of_b_in_HSE06": "0.55 0.84 -0.02", "quadrupole_coupling_eQVzz/h_MHz": {"HSE06": -0.03, "DD-PBE0": -0.03, "r²SCAN": -0.05, "PBEsol": -0.07, "PBEsol on the mesh": -0.07}}, {"nucleus": "¹⁴N", "count": 2, "place_Å": "-3.84 3.18 -1.65", "from_the_nearest_atom_with_the_most_spin_Å": 2.91, "neighbours": "4 Al at 1.88 to 1.90 Å", "spin_on_each_atom": {"HSE06": 0.032, "DD-PBE0": 0.033, "r²SCAN": 0.036, "PBEsol": 0.043, "PBEsol on the mesh": 0.043}, "spin_in_its_sphere_in_HSE06": {"s": 0.002, "p": 0.024}, "isotropic_a_MHz": {"HSE06": 1.88, "DD-PBE0": 1.86, "r²SCAN": 2.24, "PBEsol": 1.4, "PBEsol on the mesh": 1.47}, "core's_part_of_a_in_HSE06_MHz": -0.87, "axial_b_MHz": {"HSE06": 0.98, "DD-PBE0": 0.98, "r²SCAN": 1.08, "PBEsol": 1.19, "PBEsol on the mesh": 1.18}, "principal_values_in_HSE06_MHz": [3.83, 0.91, 0.9], "axis_of_b_in_HSE06": "-0.45 0.89 0.03", "quadrupole_coupling_eQVzz/h_MHz": {"HSE06": -0.06, "DD-PBE0": -0.06, "r²SCAN": -0.07, "PBEsol": -0.09, "PBEsol on the mesh": -0.08}}], "agreement_between_methods": {"about": "Each is against HSE06. The overlap is 1 − Σ|s − s′|/Σ(|s| + |s′|) over all atoms, and is 1 where their spins are the same. The counts and the mean are over the shells above that have a principal value of 5 MHz or more in HSE06, and the mean is of the changes' sizes, in the principal value whose axis lies nearest to that of HSE06's largest. DD-PBE0 has nearly HSE06's share of exact exchange in this host, so their agreement is little test.", "DD-PBE0": {"overlap_of_the_atoms'_spins": 1.0, "shells_with_the_same_sign_of_a": "4 of 4", "same_strongest_shell": true, "mean_change_in_the_largest_principal_value_percent": 1}, "r²SCAN": {"overlap_of_the_atoms'_spins": 0.96, "shells_with_the_same_sign_of_a": "4 of 4", "same_strongest_shell": true, "mean_change_in_the_largest_principal_value_percent": 7}, "PBEsol": {"overlap_of_the_atoms'_spins": 0.88, "shells_with_the_same_sign_of_a": "4 of 4", "same_strongest_shell": true, "mean_change_in_the_largest_principal_value_percent": 16}}, "host_crystal": {"space_group": "P6_3mc", "primitive_cell_Å": ["3.1071 0.0000 0.0000", "-1.5536 2.6908 0.0000", "0.0000 0.0000 4.9789"], "supercell_matrix": [[-4, 0, 0], [1, -2, 2], [2, 5, 0]], "nearest_image_Å": 12.4}, "run_times": ["a rough start in PBEsol or PBEsol+U, an HSE06 relaxation, and the couplings in HSE06 and then in the three other methods, and in PBEsol on a mesh, in VASP (159 atoms): 5,269 s on 16 vCPUs (AMD EPYC)."]}